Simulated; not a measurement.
{"formula": "Mg2Pt2ZnSi", "space_group": "Ibam", "property": "relaxed structure and formation energy", "method": {"name": "r²SCAN", "program": "our DFT code", "known_error": "On alloys and other crystals with few anions or none in our tests, it missed measured formation enthalpies by 0.05 eV per atom and volumes by 1.5% on average. Its competing phases and elements may have used any of our builds. Put on one zero, their energies agreed within 0.13 meV per atom in nine of ten, but about one magnetic run in fifty ended in another state."}, "notes": ["A learned potential took the relaxation's first steps, and DFT finished it. No distortion of lower symmetry was looked for, except any that an order of spins or orbitals brings, so the crystal may be unstable against one.", "The values with spin–orbit coupling rest on a further run, with no atom moved. All the others leave it out. In our tests on six compounds, our DFT code and VASP differed by 0.01 eV per atom on average in the coupling's effect on the formation energy.", "The hull is built from a list of measured and predicted phases of these elements, in the same method. Most of those were relaxed by a learned potential and then loosely by DFT, which in a few left the potential's cell as it was.", "In our tests the cohesive energies of 22 transition metals missed by 0.4 eV per atom on average, and a compound carries its elements' errors in proportion.", "The states at the Fermi level are averaged over about 0.1 eV.", "The formation energy is relative to hcp Mg, fcc Pt, hcp Zn and diamond Si.", "Our list of phases has no other structure of this formula, so none was compared."], "structure": {"cell": {"a": 5.358, "b": 14.249, "c": 5.238}, "sites": [["Mg", "8j", 0.1923, 0.1867, 0], ["Pt", "8j", 0.1996, 0.383, 0], ["Zn", "4a", 0, 0, 0.25], ["Si", "4b", 0.5, 0, 0.25]], "relaxed_in": "r²SCAN", "before_relaxation": {"source": "a calculated one from the Alexandria database", "space_group": "Ibam", "cell": {"a": 5.388, "b": 14.406, "c": 5.258}, "sites": [["Mg", "8j", 0.1918, 0.1869, 0], ["Pt", "8j", 0.1988, 0.3818, 0], ["Zn", "4a", 0, 0, 0.25], ["Si", "4b", 0.5, 0, 0.25]]}}, "values": {"formation_energy_eV_per_atom": -0.657, "energy_above_hull_meV_per_atom": 94, "cohesive_energy_eV_per_atom": 4.14, "band_gap_eV": 0.0, "states_at_fermi_level_per_eV_per_atom": 0.34, "unenhanced_sommerfeld_coefficient_mJ_per_K2_per_mol_of_atoms": 0.81, "density_g_per_cm3": 8.84, "volume_Å3_per_atom": 16.66, "magnetic_order": "none", "formation_energy_with_spin_orbit_eV_per_atom": -0.64, "band_gap_with_spin_orbit_eV": 0.0, "states_at_fermi_level_with_spin_orbit_per_eV_per_atom": 0.35, "dimensions_of_bonding": 3, "is_polar": false, "nearest_neighbours_Å": {"Pt–Si": 2.37, "Zn–Zn": 2.62, "Mg–Pt": 2.8}, "neighbours": {"Mg": "5 Pt at 2.80 to 2.89 Å, 2 Zn at 3.14 Å and 6 Mg (2 at 3.23, 2 at 3.24 and 2 at 3.33 Å)", "Pt": "2 Si at 2.37 Å (67° apart), 2 Zn at 2.66 Å and 5 Mg at 2.80 to 2.89 Å", "Zn": "2 Zn at 2.62 Å, 4 Pt at 2.66 Å, 2 Si at 2.68 Å and 4 Mg at 3.14 Å [distorted cuboctahedron]", "Si": "4 Pt at 2.37 Å, 2 Si at 2.62 Å and 2 Zn at 2.68 Å"}, "shortest_distances_of_other_pairs_Å": {"Pt–Pt": 3.38, "Mg–Si": 3.39}, "lowest_mixture_of_other_formulas": [{"formula": "Mg4Pt4Si3", "space_group": "C2/c", "share_of_atoms": 0.611, "formation_energy_eV_per_atom": -0.844, "structure_is_by_analogy": true}, {"formula": "MgPtZn", "space_group": "Imma", "share_of_atoms": 0.25, "formation_energy_eV_per_atom": -0.683, "structure_is_by_analogy": true}, {"formula": "Mg2PtZn3", "space_group": "R-3m", "share_of_atoms": 0.083, "formation_energy_eV_per_atom": -0.485, "structure_is_from": "Alexandria"}, {"formula": "PtZn3", "space_group": "I4/mmm", "share_of_atoms": 0.056, "formation_energy_eV_per_atom": -0.441, "structure_is_from": "the Materials Project"}], "energy_above_that_mixture_meV_per_atom": 94}, "notes_on_the_results": {"notes": ["No lower state came from starting with parallel spins."]}, "run_times": {"relaxation_and_ground_state": ["The learned potential PET-MAD, first guess at the structure, which DFT may not use (12 atoms): 14 s on 4 vCPUs (AMD EPYC).", "Our DFT code, r²SCAN single point, 4 runs (12 atoms): from 24 s (72 k-points, spin-polarised) to 47 s (200 k-points, spin-polarised, light settings) on 4 vCPUs (Intel Xeon), summing to 2.2 min.", "Our DFT code, r²SCAN single point (12 atoms, 480 k-points): 9 s on 16 vCPUs (AMD EPYC).", "Our DFT code, r²SCAN relaxation (12 atoms, 200 k-points, 6 steps): 10 s on 16 vCPUs (Intel Xeon).", "Our DFT code, r²SCAN single point with band energies (12 atoms, 240 k-points, bands at 220 k-points): 6 s on 16 vCPUs (AMD EPYC).", "Our DFT code, r²SCAN single point with density of states (12 atoms, 128 k-points, 1,024-point k-mesh for the density of states): 22 s on 16 vCPUs (Intel Xeon).", "Our DFT code, r²SCAN+SOC single point with density of states (12 atoms, 128 k-points, 1,024-point k-mesh for the density of states): 50 s on 16 vCPUs (Intel Xeon).", "Together these used 36 vCPU-minutes."]}}